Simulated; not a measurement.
{"formula": "Ba2Al2Sn5", "space_group": "P4/mmm", "property": "optical response and colour of a metal", "method": {"name": "r²SCAN", "program": "dft", "known_error": "In our tests on 21 metals, its reflectance near 633 nm missed the measured one by 4 percentage points in the median, but by 19 to 28 in copper, TiN and AuAl₂, and in an earlier test by 38 in VN."}, "notes": ["The spectrum is that of independent particles, without local fields or spin–orbit coupling. The free electrons' damping isn't calculated, but taken as 0.1 eV. The transitions between bands are smeared by 0.1 eV, and their lifetimes, which would smooth peaks and dips, are left out.", "A reflectance is a flat surface's at normal incidence, and the colour is that of its mirror reflection in daylight. They and ε are means over polarisations. The film is free-standing and has that mean ε, and the sunlight is AM1.5G. The sphere is far smaller than the wavelength, and a value for a range is a mean over photon energy.", "The lowest plasmon is taken as the first energy at which ε₁ rises through zero with an ε₂ under 2, or under 5 if that zero is sharp. The strongest peak of energy loss can lie far higher. Over 8 eV ε₁ often grazes zero, so the plasmon can be many eV wide, and another zero could have counted. Its energy hasn't been tested against measurement.", "The remaining notes are on the crystal's structure and ground state.", "r²SCAN puts grey tin, the reference for Sn, about 0.1 eV per atom too far below white tin, the metal (against the real difference in Mehl et al., arXiv:2010.07168). So a metal's formation energy can be about 0.1 eV too high for each Sn atom, as our fit to measured intermetallics also finds, with a wide scatter. That changes its energy above the hull only where elemental Sn is a competing phase."], "values": {"unscreened_plasma_energy_of_free_electrons_eV": 5.1, "least_unscreened_plasma_energy_over_polarisations_eV": 3.63, "polarisation_of_plasmon_and_onset": "across c", "lowest_plasmon_eV": 11.93, "interband_onset_eV": null, "reflectance_percent": {"450 nm": 64, "550 nm": 69, "633 nm": 72, "650 nm": 72}, "permittivity_at_633_nm": {"ε1": -16, "ε2": 23}, "interband_ε2": {"0.5 eV": 88, "0.75 eV": 58, "1 eV": 45, "1.25 eV": 38, "1.5 eV": 34, "2 eV": 21, "3 eV": 11, "5 eV": 4.2}, "plasmonic_quality_−ε1/ε2_at_633_nm": 0.71, "colour_CIELAB": {"L*": 87, "a*": 0, "b*": 5, "C*": 5}, "sunlight_absorbed_by_an_opaque_piece_percent": 29, "daylight_through_a_10_nm_film_percent": 21, "width_of_hyperbolic_range_eV": 0.0, "absorption_of_a_small_sphere_in_water_um2_per_um3": {"400 to 700 nm": 15, "700 to 1350 nm": 3.2}, "mean_interband_ε2_from_800_to_2500_nm": 49}, "structure": {"cell": {"a": 4.93, "c": 10.709}, "sites": [["Ba", "1a", 0, 0, 0], ["Ba", "1b", 0, 0, 0.5], ["Al", "2h", 0.5, 0.5, 0.3771], ["Sn", "1c", 0.5, 0.5, 0], ["Sn", "4i", 0, 0.5, 0.2383]], "relaxed_in": "r²SCAN", "starting_structure": "a calculated one from the Alexandria database"}, "ground_state": {"method": "r²SCAN", "program": "dft", "energy_above_hull_meV_per_atom": 133, "magnetic_order": "none"}, "notes_on_the_results": {"notes": ["The free electrons' plasma energy is 5.10 eV (5.7 across c and 3.6 along c). The plasmon is given for light polarised across c, where the crystal conducts best. With the transitions between bands, the lowest plasmon lies at 11.93 eV, where that polarisation's ε₁ rises through zero and ε₂, with the free electrons' part, is 0.33.", "For light polarised across c, the ε₂ of the transitions between bands is already over 1 at 0.3 eV, the lowest energy that is looked at, so no onset is given. A clear window, in which it stays under 1 just above the plasmon, is looked for only where the plasmon lies under 5 eV.", "At 633 nm, depending on the polarisation, it reflects 74% across c and 69% along c, a contrast of 5 points.", "The absorption of a small sphere of it in water has no strong, clear peak between 0.5 and 5 eV, but rises to 126 μm² per μm³ by 5 eV. The sphere's plasmon needs ε₁ near −3.5 and a small ε₂.", "From 0.71 eV to 1.31 eV, ε₁ is negative for one polarisation and positive for another, and that is the widest of several such stretches. But to count as hyperbolic it has to be larger in size than ε₂ in both, and no such range is 0.05 eV wide. Within that stretch it comes nearest at 1.00 eV, where ε is −38 + 51i across c and 12 + 40i along c."]}, "run_times": {"this_property": ["r²SCAN single point with independent-particle optics (9 atoms, 256 k-points, 128-point k-mesh for the optics, 131 bands, k·p interpolation between the k-points): 2.0 min on 4 vCPUs (Intel Xeon)."]}}